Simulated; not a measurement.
{"material": "amorphous SiO₂/largely crystalline HfO₂ with an oxide layer of 75% Tl and 25% Ti", "family": "dipole layers between amorphous silica and largely crystalline hafnia", "design": {"dopant": "Tl", "codopant": "Ti", "share": 25}, "added_cations_1e14_per_cm2": {"Ti": 1.81, "Tl": 5.44}, "method": "Learned potentials made this structure. NEP89 quenched the two films, and PET-MAD relaxed them, and then, with every mass set to 25 u, melted the middle of the stack at 5000 K, held it at 3200 K for 4.5 ps, cooled it to 1400 K in 9 ps and then to 100 K, and relaxed it. r²SCAN at 500 eV (PAW, Γ point, dipole correction) then relaxed it for up to 12 steps, towards 0.12 eV/Å. Atoms tagged 0 stayed where the potentials put them, and those tagged 2 moved as one body. The undoped stacks' and crystalline oxides' values were calculated beforehand in the DFT code, with the same PAW files. A threshold shift is the vacuum step of a blank, which is the same stack with a layer of HfO₂, less this stack's.", "check_against_measurements": "This method missed its check: for six elements, differences between mean shifts were 0.32 V off, where 0.25 was allowed and predicting no change gives 0.44. That supports a large change's direction, and not its size. The other quantities are unchecked. Measured with Ti alone, in other stacks: about +0.25 V for 1 nm of its oxide (Maeng et al., Applied Physics Letters 96, 082905, 2010). No measured shift was compared for Tl.", "limits": "There is no silicon channel, gate metal or fixed charge, and the layer was put at the interface by hand. The potentials have no explicit long-range electrostatics. PET-MAD's energies favour large dipoles more than r²SCAN's do, so it probably exaggerates differences between layers. The slab's free faces can set its gap. The melt's height is fixed by an assumed volume for each oxide, which the added thickness mostly repeats.", "note": "This is one small glass. Its step scatters from glass to glass by 0.6 to 1.2 V, depending on the layer, so only the mean of many is a prediction. A state's shares are as the DFT code divides it among the atoms, and another division would give other shares.", "zero_of_the_shifts": "The blank only adds HfO₂ to HfO₂, which should shift nothing, yet its vacuum step lies 0.26 ± 0.05 V from that of the stack with no layer, for an unknown cause. So the zero of these shifts is unsure by about that much, and those from the blank were mostly more negative than the measured ones.", "threshold_shift_of_all_cells_V": {"mean": -0.962, "standard_error": 0.072, "cells": 125, "mean_from_the_stack_with_no_layer": -0.69}, "r2SCAN": {"vacuum_step_hafnia_less_silica_eV": -0.169, "slab_gap_eV": 2.996, "highest_filled_state_shares": {"Si": 0.0, "O": 0.61, "Hf": 0.02, "Tl": 0.36, "Ti": 0.01}, "lowest_empty_state_shares": {"Si": 0.01, "O": 0.29, "Hf": 0.01, "Tl": 0.67, "Ti": 0.02}, "threshold_shift_V": -1.626, "largest_force_left_eV_per_angstrom": 0.108, "dopants": {"Ti": {"effective_coordination_number": 4.23, "oxygen_bond_angstrom": 1.845, "share_of_its_oxygens_on_Si": 0.12, "share_of_its_oxygens_on_Hf": 0.75}, "Tl": {"effective_coordination_number": 2.82, "oxygen_bond_angstrom": 2.589, "share_of_its_oxygens_on_Si": 0.15, "share_of_its_oxygens_on_Hf": 0.85}}, "Si_O_Si_bridges": 47, "oxygens_on_one_Si": 2, "O_O_bonds": 0}, "structure_from_the_learned_potentials": {"cell_angstrom": [10.5, 10.5, 29.0], "elements": "Si O O Si O O Si O O O O O O O O O O O Si Si O Si O O O O Si Si O O Si O O Si Si O Si O Si Si O O O O Si Si O O O O O O O Si Si O O O Si Si Si O O Si O O O Si O O O Si O O O O Hf O O O O Hf O O O O Hf O O O O O O Hf O Hf O O Hf O O O O Hf Hf Hf Hf Hf O Hf Hf Hf Hf O Hf Hf Hf O Hf O O O O Hf O Hf O O O O O O O O O O Hf O O Hf O Hf O O O O Tl Tl Tl O Ti Ti Tl Tl O O O O Tl", "tags": "001001101000110110010000100110111011001001111000011011011100100101110101111211211112112222121222212212221121211121221122111221112212122211222112111111111111111", "positions_angstrom": [[9.808, 4.388, 5.998], [6.827, 3.411, 7.792], [9.681, 6.391, 12.163], [0.954, 9.727, 6.446], [6.502, 7.398, 5.45], [4.886, 6.76, 9.894], [2.998, 4.494, 9.132], [2.878, 5.903, 8.354], [8.667, 7.416, 9.808], [0.759, 0.532, 5.46], [5.803, 4.938, 6.002], [9.678, 7.114, 7.454], [5.294, 5.578, 12.222], [4.222, 1.054, 11.555], [9.866, 4.404, 7.613], [3.005, 8.333, 9.224], [9.545, 1.366, 11.909], [4.779, 7.23, 7.287], [6.358, 0.833, 6.434], [8.59, 0.235, 11.185], [8.28, 4.0, 5.604], [10.03, 7.358, 5.89], [0.396, 3.266, 5.505], [7.738, 0.859, 7.332], [6.211, 4.481, 10.062], [0.888, 8.255, 5.764], [6.811, 3.658, 6.196], [10.001, 6.869, 10.623], [2.293, 9.877, 11.231], [4.859, 0.7, 7.15], [0.08, 4.186, 9.023], [3.136, 7.336, 11.698], [5.888, 2.929, 12.178], [3.263, 0.778, 7.584], [5.801, 3.36, 8.998], [3.241, 4.85, 10.723], [3.914, 7.117, 8.63], [10.159, 9.804, 7.468], [5.743, 1.57, 11.276], [6.037, 6.415, 6.645], [4.265, 3.652, 8.611], [10.393, 3.79, 12.443], [5.888, 1.914, 9.703], [1.629, 3.726, 8.88], [4.134, 6.13, 11.203], [0.844, 1.93, 6.31], [7.196, 6.24, 7.804], [6.655, 10.052, 5.453], [10.175, 5.834, 5.324], [1.599, 1.919, 11.287], [0.038, 5.572, 9.839], [2.39, 1.992, 6.873], [0.731, 7.92, 10.647], [2.778, 0.87, 10.789], [7.415, 8.677, 5.847], [8.896, 9.361, 11.932], [9.964, 3.041, 9.986], [3.076, 0.944, 9.2], [9.21, 0.554, 7.979], [8.287, 7.394, 8.222], [0.056, 2.523, 11.409], [6.299, 2.237, 5.589], [8.869, 8.301, 5.202], [2.282, 8.354, 10.692], [10.222, 1.77, 7.51], [7.871, 4.637, 11.895], [6.974, 0.545, 11.55], [6.324, 4.404, 11.659], [7.6, 8.695, 7.489], [8.925, 0.332, 9.578], [2.43, 9.941, 7.114], [9.214, 4.909, 12.75], [4.622, 3.106, 18.074], [9.846, 8.078, 19.82], [6.331, 2.841, 19.894], [6.295, 9.072, 23.786], [6.334, 4.346, 18.436], [4.464, 8.356, 18.028], [2.797, 9.074, 23.788], [9.85, 4.264, 16.444], [9.845, 5.575, 20.162], [9.88, 9.522, 18.328], [8.138, 0.542, 18.055], [4.542, 6.669, 21.784], [8.033, 8.516, 18.165], [1.034, 5.617, 18.17], [4.54, 2.671, 23.36], [9.794, 6.633, 23.745], [1.044, 9.394, 21.975], [2.794, 3.82, 23.798], [9.79, 0.261, 20.037], [6.291, 1.378, 23.731], [2.77, 4.367, 16.291], [2.794, 0.009, 22.255], [1.036, 1.423, 21.775], [6.296, 0.009, 22.258], [4.54, 1.418, 21.774], [6.511, 4.409, 16.266], [9.795, 0.013, 22.261], [9.795, 9.076, 23.793], [1.034, 3.088, 18.144], [4.545, 9.392, 21.969], [8.044, 1.422, 21.779], [4.546, 7.925, 23.365], [1.061, 1.685, 19.65], [8.055, 1.753, 19.683], [1.041, 2.671, 23.365], [2.814, 4.281, 18.33], [6.289, 3.82, 23.788], [1.062, 6.95, 19.67], [8.041, 7.043, 19.659], [9.811, 4.32, 18.521], [8.047, 7.925, 23.365], [6.258, 5.556, 20.125], [6.292, 5.26, 22.264], [2.792, 5.26, 22.27], [4.532, 6.937, 19.661], [2.796, 8.091, 19.957], [1.044, 7.927, 23.37], [9.792, 1.38, 23.735], [4.583, 5.622, 18.128], [2.775, 0.272, 20.151], [4.432, 0.358, 18.143], [9.794, 5.263, 22.271], [8.047, 6.671, 21.783], [2.787, 9.542, 18.545], [8.063, 3.153, 18.035], [6.235, 8.071, 19.832], [8.045, 4.145, 21.978], [8.048, 9.394, 21.972], [2.806, 5.543, 20.082], [2.794, 6.632, 23.741], [6.325, 0.281, 20.01], [2.79, 1.378, 23.726], [1.043, 4.146, 21.983], [6.297, 6.629, 23.735], [6.18, 9.523, 18.318], [9.785, 2.816, 19.94], [4.539, 4.142, 21.973], [8.042, 2.674, 23.365], [9.791, 3.822, 23.797], [4.567, 1.716, 19.636], [2.827, 2.78, 19.836], [1.04, 6.674, 21.787], [1.132, 0.348, 18.123], [9.515, 9.913, 16.129], [4.688, 2.495, 15.665], [1.111, 2.514, 15.737], [0.202, 9.602, 13.933], [1.116, 8.352, 18.022], [8.034, 0.439, 16.223], [8.194, 3.852, 15.783], [4.595, 6.22, 15.733], [0.96, 6.15, 15.781], [8.078, 5.646, 18.251], [6.522, 10.024, 16.256], [8.088, 2.091, 15.315], [8.711, 4.906, 14.258], [7.024, 8.271, 12.805]]}, "structure_after_r2SCAN": {"cell_angstrom": [10.5, 10.5, 29.0], "elements": "Si O O Si O O Si O O O O O O O O O O O Si Si O Si O O O O Si Si O O Si O O Si Si O Si O Si Si O O O O Si Si O O O O O O O Si Si O O O Si Si Si O O Si O O O Si O O O Si O O O O Hf O O O O Hf O O O O Hf O O O O O O Hf O Hf O O Hf O O O O Hf Hf Hf Hf Hf O Hf Hf Hf Hf O Hf Hf Hf O Hf O O O O Hf O Hf O O O O O O O O O O Hf O O Hf O Hf O O O O Tl Tl Tl O Ti Ti Tl Tl O O O O Tl", "tags": "001001101000110110010000100110111011001001111000011011011100100101110101111211211112112222121222212212221121211121221122111221112212122211222112111111111111111", "positions_angstrom": [[9.808, 4.388, 5.998], [6.827, 3.411, 7.792], [9.769, 6.44, 12.079], [0.954, 9.727, 6.446], [6.502, 7.398, 5.45], [4.888, 6.712, 9.87], [2.999, 4.498, 9.14], [2.878, 5.903, 8.354], [8.686, 7.438, 9.785], [0.759, 0.532, 5.46], [5.803, 4.938, 6.002], [9.678, 7.114, 7.454], [5.312, 5.574, 12.218], [4.238, 1.091, 11.55], [9.866, 4.404, 7.613], [3.054, 8.362, 9.206], [9.55, 1.391, 11.885], [4.779, 7.23, 7.287], [6.358, 0.833, 6.434], [8.614, 0.214, 11.204], [8.28, 4.0, 5.604], [10.03, 7.358, 5.89], [0.396, 3.266, 5.505], [7.738, 0.859, 7.332], [6.322, 4.458, 10.099], [0.888, 8.255, 5.764], [6.811, 3.658, 6.196], [10.043, 6.918, 10.556], [2.347, 9.885, 11.222], [4.859, 0.7, 7.15], [0.094, 4.202, 9.018], [3.148, 7.334, 11.669], [5.936, 2.929, 12.182], [3.263, 0.778, 7.584], [5.817, 3.376, 9.023], [3.251, 4.84, 10.727], [3.914, 7.117, 8.63], [10.159, 9.804, 7.468], [5.779, 1.57, 11.281], [6.037, 6.415, 6.645], [4.265, 3.652, 8.611], [10.466, 3.825, 12.375], [5.887, 1.924, 9.706], [1.637, 3.725, 8.861], [4.155, 6.12, 11.204], [0.844, 1.93, 6.31], [7.196, 6.24, 7.804], [6.655, 10.052, 5.453], [10.175, 5.834, 5.324], [1.606, 1.915, 11.248], [0.077, 5.61, 9.78], [2.39, 1.992, 6.873], [0.771, 7.969, 10.55], [2.806, 0.887, 10.784], [7.415, 8.677, 5.847], [8.976, 9.363, 11.952], [9.961, 3.059, 9.962], [3.091, 0.942, 9.191], [9.21, 0.554, 7.979], [8.287, 7.394, 8.222], [0.065, 2.53, 11.382], [6.299, 2.237, 5.589], [8.869, 8.301, 5.202], [2.322, 8.37, 10.666], [10.222, 1.77, 7.51], [7.896, 4.672, 12.127], [7.005, 0.551, 11.544], [6.389, 4.416, 11.71], [7.6, 8.695, 7.489], [8.934, 0.324, 9.574], [2.43, 9.941, 7.114], [9.365, 4.995, 12.746], [5.493, 3.489, 18.004], [10.764, 8.486, 19.708], [7.242, 3.238, 19.79], [7.212, 9.496, 23.664], [7.202, 4.732, 18.353], [5.374, 8.748, 17.914], [3.714, 9.499, 23.666], [10.723, 4.57, 16.3], [10.749, 5.988, 20.021], [10.803, 9.901, 18.221], [9.0, 0.918, 17.894], [5.459, 7.093, 21.661], [8.955, 8.888, 18.052], [1.931, 6.012, 18.03], [5.457, 3.095, 23.238], [10.71, 7.057, 23.622], [1.961, 9.818, 21.852], [3.711, 4.244, 23.675], [10.682, 0.676, 19.898], [7.208, 1.802, 23.608], [3.66, 4.699, 16.195], [3.711, 0.433, 22.132], [1.953, 1.847, 21.652], [7.213, 0.434, 22.135], [5.457, 1.843, 21.652], [7.271, 4.659, 16.231], [10.712, 0.437, 22.138], [10.712, 9.501, 23.67], [1.937, 3.481, 18.04], [5.462, 9.816, 21.846], [8.961, 1.846, 21.656], [5.462, 8.349, 23.242], [1.957, 2.085, 19.539], [8.956, 2.134, 19.557], [1.958, 3.095, 23.242], [3.706, 4.665, 18.255], [7.206, 4.244, 23.665], [1.973, 7.352, 19.544], [8.957, 7.424, 19.531], [10.72, 4.716, 18.39], [8.964, 8.35, 23.243], [7.174, 5.981, 20.003], [7.209, 5.684, 22.141], [3.709, 5.685, 22.148], [5.437, 7.35, 19.542], [3.705, 8.507, 19.842], [1.961, 8.351, 23.247], [10.709, 1.805, 23.613], [5.475, 6.011, 18.023], [3.703, 0.685, 20.015], [5.366, 0.76, 18.004], [10.711, 5.687, 22.149], [8.964, 7.095, 21.66], [3.703, 9.936, 18.423], [8.953, 3.53, 17.904], [7.148, 8.479, 19.709], [8.962, 4.569, 21.855], [8.965, 9.818, 21.85], [3.705, 5.958, 19.956], [3.711, 7.056, 23.618], [7.247, 0.683, 19.882], [3.707, 1.802, 23.603], [1.96, 4.571, 21.86], [7.214, 7.054, 23.613], [7.097, 9.894, 18.21], [10.673, 3.226, 19.808], [5.456, 4.566, 21.85], [8.959, 3.098, 23.242], [10.708, 4.246, 23.674], [5.467, 2.1, 19.532], [3.719, 3.187, 19.746], [1.957, 7.098, 21.664], [2.04, 0.755, 18.0], [10.447, 10.218, 16.017], [5.528, 2.66, 15.68], [1.97, 2.758, 15.68], [0.677, 9.435, 13.711], [2.033, 8.749, 17.907], [8.943, 0.715, 16.082], [8.982, 4.098, 15.838], [5.381, 6.348, 15.588], [1.814, 6.356, 15.596], [8.972, 6.02, 18.107], [7.448, 10.246, 16.079], [8.926, 2.376, 15.242], [9.192, 5.196, 14.295], [7.746, 8.34, 13.812]]}, "run_times": ["melt and quench of 2 cells with the learned potential PET-MAD, 64 runs (159 atoms): 1,997 to 5,311 s each on 4 vCPUs (AMD EPYC, Intel Xeon).", "r²SCAN relaxation, 125 runs (159 atoms): 112 to 1,273 s each on 16 vCPUs (AMD EPYC, Intel Xeon).", "HSE06 single point, 4 runs (159 atoms): 459 to 720 s each on 16 vCPUs (AMD EPYC)."]}